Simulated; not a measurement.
{"formula": "ScMgPdIn", "space_group": "F-43m", "property": "orbital make-up of the electronic states", "method": {"name": "r²SCAN, with Löwdin's projections of the states", "program": "our DFT code", "known_error": "In our tests on 61 crystals, our DFT code and VASP agreed within 0.05 eV on a centre and 1 point on a share nine times in ten, but another choice of orbitals often changes a share by 10 to 60% of itself, and typically moves a centre by 0.1 eV, or by 0.3 for an early metal's d and 0.7 for a metal's p."}, "notes": ["Our DFT code projects the states on free atoms' orbitals, made orthogonal by Löwdin's method, and our own script averages over energy, so counts and shares are approximate.", "A shell's centre is the mean energy of the middle 80% of its filled states, over all its element's atoms, and its marks are the means around their 10% and 90% points. Its count includes its share of the bonds, so a formally empty shell has one too.", "Energies are from the Fermi level, and states are counted down to −12 eV, or −17 for Sc 3d, In 5s and In 5p. A shell may have gaps between its marks, so its centre is a mean and needn't be a level. Weight in a distant band can pull a mark far out, and the centre too.", "Densities of states are of both spins, and are converged to about 5%, except beside narrow peaks and in dips. Those at the Fermi level are averaged over about 0.1 eV, so beside a steep edge they take in its tail.", "The rest of the states lies in shells that aren't named, such as most elements' outer s, or in no orbital, as between the atoms. Most metals' empty p shells aren't projected on, so their neighbours' counts and shares take in part of that weight.", "The d shell of Sc is wide enough to take in part of the neighbours' states, so its weight in the filled states and at the Fermi level can be too high.", "These states are calculated without spin–orbit coupling, which would split In 5p."], "values": {"filled_shells": {"Sc 3d": {"electrons_per_atom": 2.0, "centre_eV": -1.72, "lower_mark_eV": -4.7, "upper_mark_eV": -0.2}, "Pd 4d": {"electrons_per_atom": 9.3, "centre_eV": -3.34, "lower_mark_eV": -4.2, "upper_mark_eV": -2.2}, "In 5s": {"electrons_per_atom": 1.3, "centre_eV": -6.36, "lower_mark_eV": -7.8, "upper_mark_eV": -2.3}, "In 5p": {"electrons_per_atom": 3.1, "centre_eV": -2.63, "lower_mark_eV": -5.0, "upper_mark_eV": -0.7}}, "states_at_the_fermi_level_per_eV_per_atom": 0.3, "mean_states_per_eV_per_atom_in_ranges_from_the_fermi_level": {"−1.5 to 0 eV": 0.51, "−0.3 to 0 eV": 0.36, "0 to 0.3 eV": 0.17, "0 to 1.5 eV": 0.35}, "shares_at_the_fermi_level_percent": {"Sc 3d": 64, "In 5p": 13, "Pd 4d": 8, "In 5s": 1, "the rest": 15}, "states_at_the_fermi_level_per_eV_per_atom_of_its_element": {"Sc 3d": 0.76, "Pd 4d": 0.098, "In 5s": 0.009, "In 5p": 0.15}}, "structure": {"cell": {"a": 6.667}, "sites": [["Sc", "4a", 0, 0, 0], ["Mg", "4c", 0.25, 0.25, 0.25], ["Pd", "4d", 0.75, 0.75, 0.75], ["In", "4b", 0.5, 0.5, 0.5]], "relaxed_in": "r²SCAN", "starting_structure": "a calculated one from the Open Quantum Materials Database"}, "ground_state": {"method": "r²SCAN", "program": "our DFT code", "energy_above_hull_meV_per_atom": 89, "magnetic_order": "none"}, "notes_on_the_results": {"notes": ["Within 1.5 eV of the Fermi level the density of states, per eV and atom and averaged over about 0.1 eV, is highest (0.67) at +1.20 eV. Within 1.5 eV of the Fermi level it is lowest (0.15) at +0.20 eV."]}, "run_times": {"this_property": ["Our DFT code, r²SCAN single point with density of states (4 atoms, 9×9×9 k-mesh, 17×17×17 k-mesh for the density of states): 15 s on 4 vCPUs (Intel Xeon)."]}}